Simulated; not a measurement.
{"formula": "NbFe8Al3", "space_group": "P3m1", "property": "magnetic ground state among collinear orders", "method": {"name": "r²SCAN", "program": "dft", "known_error": "On metals of V to Ni other than oxides and halides in our tests, it told rightly whether a magnet has a net moment or is an antiferromagnet in 82 of 96, made strong magnets' net moments 14% too large on average, and gave moments to 13 of 22 that have no magnetic order. Its competing phases and elements may have used any of our builds. Put on one zero, their energies agreed within 0.13 meV per atom in nine of ten, but about one magnetic run in fifty ended in another state."}, "notes": ["The moments are spins alone, and a site's is that within a sphere whose radius is about 0.4 of its atom's shortest bond.", "A label such as Fe1 counts that element's sites, in the structure's order.", "Moments that are too large can reverse the polarisation's sign, as they do in iron.", "r²SCAN puts the magnetic metals Cr, Fe and Co too low in energy beside many of their compounds, so one that has been made can seem unstable, most of all where that element is among its competing phases.", "In our tests r²SCAN made most magnetic metals' net moments too large, a few by over half. A weak moment can be several times too large, and even a large one may not be real."], "caution": "Some of these results are doubtful; see the notes after them.", "structure": {"cell": {"a": 4.801, "c": 7.77}, "sites": [["Nb", "1a", 0, 0, 0], ["Fe", "1b", "1/3", "2/3", 0.065], ["Fe", "1b", "1/3", "2/3", 0.567], ["Fe", "3d", 0.165, 0.835, 0.3162], ["Fe", "3d", 0.5021, 0.4979, 0.8136], ["Al", "1a", 0, 0, 0.6222], ["Al", "1c", "2/3", "1/3", 0.1291], ["Al", "1c", "2/3", "1/3", 0.5045]], "relaxed_in": "r²SCAN", "starting_structure": "a calculated one from the Alexandria database"}, "values": {"magnetic_order": "ferrimagnetic", "kind_of_order_is_decided_in_this_method": true, "net_moment_μB_per_formula_unit": 16.76, "magnetisation_T": 1.26, "site_moments_μB": {"Nb": -0.8, "Fe1": 2.38, "Fe2": 2.45, "Fe3": 2.42, "Fe4": 2.31, "Al1": -0.12, "Al2": -0.13, "Al3": -0.15}, "spin_polarisation_at_fermi_level_percent": -10, "list_of_orders": [{"order": "parallel spins on Fe1, Fe2, Fe3 and Fe4 with Nb opposed", "energy_meV_per_magnetic_atom": 0}, {"order": "spins opposed in all of the Fe2–Fe4 pairs at 2.38 Å, none of the Fe2–Fe3 pairs at 2.40 Å, none of the Fe1–Fe3 pairs at 2.40 Å and none of the Fe1–Fe4 pairs at 2.40 Å", "energy_meV_per_magnetic_atom": 11.2}, {"order": "spins opposed in none of the Fe2–Fe4 pairs at 2.38 Å, all of the Fe2–Fe3 pairs at 2.40 Å, none of the Fe1–Fe3 pairs at 2.40 Å and none of the Fe1–Fe4 pairs at 2.40 Å", "energy_meV_per_magnetic_atom": 30}]}, "ground_state": {"method": "r²SCAN", "program": "dft", "energy_above_hull_meV_per_atom": 125}, "notes_on_the_results": {"notes": ["By their coarse meshes of k-points, the list's energies can be several meV off.", "The polarisation is averaged over about 0.1 eV, and is negative since it favours the minority spin.", "This is the lowest state found from 25 collinear starts. The list's distances and energies, per Fe, are from rougher runs with fewer k-points, on the structure relaxed from parallel spins. With the two compared states relaxed and with the full k-points, the best other state whose large spins aren't parallel lies 5.9 meV per Fe higher. The list leaves out further states, from +41 up."]}}